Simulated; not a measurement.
{"subject": "Segregation of Cl to the coincidence interface of Mo(110) with Si-terminated 3C-SiC(111)", "series": ["Guests at the coincidence interface of Mo(110) with Si-terminated 3C-SiC(111), in which the guest changes", "Cl at the interfaces of Mo (bcc), in which the other material or the faces that meet changes"], "method": "Plane-wave PAW r²SCAN, at a cutoff of 450 eV, with no spin–orbit coupling, zero-point energy or entropy. The periodic cell has 150 sites and one guest for every 0.84 nm² of the interface, 8.2 Å from its images. Its size is fixed, and its second interface, whose atoms are held, is 13.0 Å away across the Mo. The learned potential PET-MAD proposed forms at the interface from 70 starts. r²SCAN relaxed 7 of those forms, mostly the likeliest to be lowest. The perfect crystal, in a cell of 128 sites, was searched likewise. The starts had the guest both on sites and in holes, and an atom that it replaces goes to the perfect crystal. A guest beside a vacancy wasn't tried, and a large one may lie lower there. Nor was it tried on the sites of the SiC or inside that, where it may lie lower. Relaxations ran to 0.015 eV/Å, looser than the program's default, on 5 k-points with a Gaussian smearing of 0.25 eV. Each energy is a single point on 30 k-points, at a smearing of 0.15 eV, with a search for lower electronic states, extrapolated to no smearing. In those the program solves a few k-points and interpolates to the rest, which isn't its default, and the search's trials take a coarser mesh. The other cells' meshes are about as dense. The other methods are such single points on r²SCAN's lowest structures, scaled to their own volume of Mo: PBEsol (390 eV, lengths × 0.9932) and RPBE (390 eV, lengths × 1.008). Neighbours are an element's atoms up to 1.25 times as far as its nearest. A segregation energy is a form's energy less that of the guest's lowest form in the perfect crystal, so a negative one means that the interface binds it. Whether the guest would dissolve or precipitate isn't tested.", "known_errors": "In our tests on 6 cases at interfaces, twice the area moved the lowest segregation energy by 0.04 eV on average (8% of the mean size, and at most 0.11 eV), and the change in the work of separation by 0.07 eV on average (8% of the mean size, and at most 0.18 eV). Harder searches on other potentials found a form over 0.05 eV lower, in the bulk or at the interface, in none of 20 random cases, and on the faces in 4 of 20. None of those tests had a compound wire or SiO2. ", "lab_check": "Too few measurements could be compared to pass or fail our segregation energies at interfaces. Against the only one, a loosely measured enthalpy at Al's interface with Al₂O₃, r²SCAN bound the guest too weakly, by 57% of the measured size.", "clean_interface": {"method": "r²SCAN", "surface_cells_of_wire_and_partner": [6, 5], "angle_between_their_shortest_lattice_vectors_deg": 19.5, "wire_strain_percent": 0, "partner_principal_strains_percent": [2.3, 0.2], "wire_thickness_A": 13.0, "partner_thickness_A": 10.2, "wire_atoms_in_a_full_layer": 12, "wire_atoms_added_at_the_interface": -2, "wires_outer_layers": [{"atoms": 10, "spacing_from_the_partners_first_layer_A": 1.9}], "pairs_across_the_interface": {"Mo-C": {"shortest_A": 2.52, "within_2.76_A": {"pairs_per_nm2": 11.9, "mean_A": 2.53}}, "Mo-Si": {"shortest_A": 2.52, "within_3.18_A": {"pairs_per_nm2": 35.6, "mean_A": 2.62}}}, "work_of_separation_J_m2": 4.15, "parted_face": "The faces keep the interface's own arrangement or number of atoms, so they aren't both perfect.", "work_of_adhesion_against_a_perfect_face_J_m2": 3.71, "work_of_parting_one_layer_within_the_wire_J_m2": 5.89, "found_by": "learned potentials' searches over translations and the number of the wire's atoms, with the lowest forms relaxed in r²SCAN. The orientation and termination were chosen, and the interface was kept sharp."}, "in_the_perfect_crystal": [{"form": "in place of Mo", "r²SCAN": {"site_without_the_guest": {"neighbours": "14 Mo at a mean 2.91 Å", "Voronoi_volume_A3": 15.6}, "guest_off_that_site_A": 0.47, "guest_to_neighbours_A": {"Mo": [2.49, 2.49, 2.49, 2.49, 2.77, 3.04, 3.05, 3.05, 3.05]}, "guest_Voronoi_volume_A3": 15.7, "largest_move_of_the_host_A": 0.09, "guest_Bader_charge_e": -0.8, "guest_Hirshfeld_moment_muB": 0.0}, "PBEsol": {"guest_Hirshfeld_moment_muB": 0.0}, "RPBE": {"guest_Hirshfeld_moment_muB": 0.0}}], "at_the_interface": [{"form": "in place of Mo, 1.4 Å from the plane", "such_places_per_nm2": 2.37, "r²SCAN": {"site_without_the_guest": {"neighbours": "5 Mo at a mean 2.85 Å, 3 Si at a mean 2.63 Å and 1 C at a mean 2.53 Å", "Voronoi_volume_A3": 16.7}, "guest_off_that_site_A": 0.99, "guest_to_neighbours_A": {"Mo": [2.43, 2.49, 2.49, 2.5, 2.74], "Si": [2.84, 2.86, 3.35], "C": [3.11, 3.63, 3.68]}, "guest_Voronoi_volume_A3": 17.2, "largest_move_of_the_host_A": 0.49, "guest_Bader_charge_e": -0.76, "guest_Hirshfeld_moment_muB": 0.0, "segregation_energy_eV": -2.62}, "PBEsol": {"guest_Hirshfeld_moment_muB": 0.0}, "RPBE": {"guest_Hirshfeld_moment_muB": 0.0}}, {"form": "in place of Mo, 1.5 Å from the plane", "such_places_per_nm2": 2.37, "r²SCAN": {"site_without_the_guest": {"neighbours": "3 Mo at a mean 2.71 Å, 1 C at a mean 2.53 Å and 3 Si at a mean 2.62 Å", "Voronoi_volume_A3": 16.5}, "guest_off_that_site_A": 0.72, "guest_to_neighbours_A": {"Mo": [2.33, 2.38, 2.45, 2.56], "Si": [2.82, 3.01, 3.36], "C": [3.08]}, "guest_Voronoi_volume_A3": 17.1, "largest_move_of_the_host_A": 0.25, "guest_Bader_charge_e": -0.75, "guest_Hirshfeld_moment_muB": 0.0, "segregation_energy_eV": -2.19}}, {"form": "in place of Mo, 1.4 Å from the plane (the roomiest site)", "such_places_per_nm2": 2.37, "r²SCAN": {"site_without_the_guest": {"neighbours": "1 C at a mean 2.52 Å, 3 Si at a mean 2.62 Å and 8 Mo at a mean 3.00 Å", "Voronoi_volume_A3": 16.7}, "guest_off_that_site_A": 0.92, "guest_to_neighbours_A": {"Mo": [2.36, 2.51, 2.55, 2.57, 2.62], "Si": [2.8, 2.88, 3.46], "C": [3.04, 3.72]}, "guest_Voronoi_volume_A3": 16.9, "largest_move_of_the_host_A": 0.21, "guest_Bader_charge_e": -0.76, "guest_Hirshfeld_moment_muB": 0.0, "segregation_energy_eV": -2.11}}, {"form": "in place of Mo, 1.4 Å from the plane", "such_places_per_nm2": 2.37, "r²SCAN": {"site_without_the_guest": {"neighbours": "6 Mo at a mean 2.93 Å, 1 C at a mean 2.54 Å and 3 Si at a mean 2.63 Å", "Voronoi_volume_A3": 16.4}, "guest_off_that_site_A": 1.2, "guest_to_neighbours_A": {"Mo": [2.42, 2.45, 2.5, 2.51, 2.52], "Si": [2.88, 2.9, 3.34], "C": [3.24, 3.63, 3.64]}, "guest_Voronoi_volume_A3": 16.7, "largest_move_of_the_host_A": 0.45, "guest_Bader_charge_e": -0.77, "guest_Hirshfeld_moment_muB": 0.0, "segregation_energy_eV": -1.78}}, {"form": "interstitial, 1.4 Å from the plane", "such_places_per_nm2": 2.37, "r²SCAN": {"nearest_site_of_the_clean_cell_A": 1.78, "guest_to_neighbours_A": {"Mo": [2.37, 2.39, 2.4, 2.49, 2.58, 2.62], "Si": [2.95, 3.01, 3.03]}, "guest_Voronoi_volume_A3": 14.2, "largest_move_of_the_host_A": 0.73, "guest_Bader_charge_e": -0.85, "guest_Hirshfeld_moment_muB": 0.0, "segregation_energy_eV": -1.75}}, {"form": "interstitial, 0.8 Å from the plane", "such_places_per_nm2": 2.37, "r²SCAN": {"nearest_site_of_the_clean_cell_A": 1.6, "guest_to_neighbours_A": {"Si": [2.13], "Mo": [2.43, 2.44, 2.44, 2.95]}, "guest_Voronoi_volume_A3": 15.8, "largest_move_of_the_host_A": 0.86, "guest_Bader_charge_e": -0.96, "guest_Hirshfeld_moment_muB": 0.0, "segregation_energy_eV": -1.43}}, {"form": "in place of Mo, 2.7 Å from the plane (the tightest site)", "such_places_per_nm2": 2.37, "r²SCAN": {"site_without_the_guest": {"neighbours": "13 Mo at a mean 2.90 Å", "Voronoi_volume_A3": 15.9}, "guest_off_that_site_A": 0.63, "guest_to_neighbours_A": {"Mo": [2.38, 2.4, 2.41, 2.43]}, "guest_Voronoi_volume_A3": 15.8, "largest_move_of_the_host_A": 0.18, "guest_Bader_charge_e": -0.81, "guest_Hirshfeld_moment_muB": 0.0, "segregation_energy_eV": -0.73}}], "lowest_form": {"segregation_energy_eV": {"r²SCAN": -2.62, "PBEsol": -2.12, "RPBE": -2.25}, "agreement": "The methods agree on the sign. In r²SCAN, PBEsol and RPBE the interface binds the guest. They span 0.50 eV, or 19% of the largest."}, "cohesion": {"method": "The cell is parted between its two materials by 13 Å of vacuum, with a dipole correction, and relaxed. The change in the work of separation is the guest's energy on the faces less that in its lowest form at the interface (Rice and Wang's measure), so a positive one strengthens it and a negative one embrittles it. This is ideal brittle parting, with no plasticity, and it matters only as far as the guest gathers there. r²SCAN relaxed 4 of the potential's forms on the faces. Some places that would also draw an added Mo atom out of the perfect crystal aren't counted for an added guest. The two materials stay joined at the cell's second interface.", "lab_check": "This sort missed its lab check, of the sign of a guest's effect on adhesion. With the guest in the lowest form that counted on either face, r²SCAN (in some cases r²SCAN+rVV10) had the right sign in 12 of 13 cases where it lowers a measured adhesion, and in 6 of 11 where it raises one (3 of 11 before we found values on oxides' faces unsound, and stopped counting them). With the guest kept on the wire's face those were 9 of 13 and 9 of 11. Most of the measurements are loose, and a bare face can be far more reactive than a real one.", "doubts": ["Some of these results are doubtful; see the notes after them."], "with_the_guest_on_the_face_of_the_wire": {"form": "added, 1.9 Å beyond the outermost plane of the face of Mo", "r²SCAN": {"guest_to_neighbours_A": {"Mo": [2.51, 2.52, 2.62]}, "largest_move_of_the_host_A": 0.1, "guest_Bader_charge_e": -0.65, "guest_Hirshfeld_moment_muB": 0.0, "change_in_work_function_eV": -0.03, "segregation_energy_eV": -6.53}, "PBEsol": {"guest_Hirshfeld_moment_muB": 0.0}, "RPBE": {"guest_Hirshfeld_moment_muB": 0.0}, "change_in_work_of_separation_eV_per_guest": {"r²SCAN": -3.91, "PBEsol": -3.79, "RPBE": -3.89}, "at_this_coverage": {"r²SCAN": {"J_m2": -0.74, "percent_of_the_clean_work": -17.9}}, "agreement": "The methods agree on the sign. In r²SCAN, PBEsol and RPBE it lowers the work of this parting, which isn't the easiest. They span 0.12 eV, or 3% of the largest."}, "with_the_guest_on_the_face_of_the_other_material": {"form": "added, 2.1 Å beyond the outermost plane of the face of SiC", "r²SCAN": {"guest_to_neighbours_A": {"Si": [2.07]}, "largest_move_of_the_host_A": 0.02, "guest_Bader_charge_e": -0.8, "guest_Hirshfeld_moment_muB": 0.08, "change_in_work_function_eV": 0.1, "segregation_energy_eV": -6.6}, "PBEsol": {"guest_Hirshfeld_moment_muB": 0.09}, "RPBE": {"guest_Hirshfeld_moment_muB": 0.08}, "change_in_work_of_separation_eV_per_guest": {"r²SCAN": -3.98, "PBEsol": -3.87, "RPBE": -4.13}, "at_this_coverage": {"r²SCAN": {"J_m2": -0.76, "percent_of_the_clean_work": -18.2}}, "agreement": "The methods agree on the sign. In r²SCAN, PBEsol and RPBE it lowers the work of separation of the interface. They span 0.26 eV, or 6% of the largest."}, "notes_on_the_results": {"doubts": ["In r²SCAN, PBEsol and RPBE, on the faces, the cell without the guest is magnetic, and the guest can change its moments."]}}, "structure": {"about": "The lowest form at the interface, relaxed in r²SCAN, in Å, from the guest outwards. The interface is normal to z.", "cell": [[-2.729, 7.718, 0.0], [-10.914, 0.0, 0.0], [0.109, -0.55, 23.147]], "atoms": "Cl 0.00 0.00 0.00; Mo -0.17 -1.42 -1.96; Mo -1.15 1.27 -1.80; Mo 2.43 -0.34 0.45; Mo -0.95 -2.29 0.39; Mo 1.60 1.26 -1.84; Si 1.24 1.04 2.33; Si -1.60 -0.56 2.31; C -0.59 0.96 2.90; Si 1.22 -2.09 2.31; Mo 2.60 -1.43 -1.79; Mo 2.30 2.62 0.45; Mo -3.54 -0.59 0.45; C -0.60 -2.09 2.91; Si -1.49 2.50 2.25; C 2.13 -0.54 2.95; Mo -2.88 -1.43 -1.80; Mo 2.08 -3.50 0.43; Mo 0.74 -0.05 -4.06; Mo -3.31 2.57 0.44; Mo 0.80 3.81 -1.75; Mo -3.85 1.21 -1.75; C 2.15 2.55 2.97; Mo -2.01 -0.01 -4.02; C -3.35 -0.59 3.01; Mo -2.00 3.77 -1.77; Si -1.53 -3.68 2.38; Si 3.98 -0.56 2.38; Mo -0.21 2.52 -4.02; Mo 4.24 1.26 -1.81; Si -0.59 0.96 4.81; Si -4.22 0.97 2.39; Mo -3.38 -3.61 0.45; Mo -1.09 -2.64 -4.07; C -3.31 2.52 2.95; Mo 1.65 -2.64 -4.05; C 2.12 -3.66 2.93; Mo 5.08 0.93 0.44; Si 3.97 2.51 2.37; Mo 4.77 -2.20 0.41; Si -0.59 -2.12 4.83; Mo 3.44 -0.04 -4.06; Si 2.14 -0.58 4.84; Si -4.27 -2.13 2.38; Mo 2.52 2.54 -4.03; Mo 3.46 3.84 -1.79; C 0.33 -0.59 5.44; Mo -2.93 2.53 -4.03; Mo 5.32 -1.25 -1.80; C -3.33 -3.67 2.99; C 4.89 0.98 3.01; Si 3.92 -3.66 2.33; Si 2.14 2.51 4.86; Si -3.32 -0.59 4.88; C 0.32 2.50 5.44; C -2.39 0.96 5.44; C 4.85 -2.13 2.99; Mo -3.83 -2.61 -4.04; Mo -4.73 -0.03 -4.04; Mo -4.72 3.77 -1.77; C 3.06 0.97 5.45; C -2.39 -2.14 5.45; Si -3.31 2.50 4.85; Mo -0.19 -1.30 -6.25; Si 2.13 -3.67 4.83; Mo -1.09 1.27 -6.24; Mo 4.37 -2.62 -4.05; C 0.32 -3.67 5.44; Mo 1.63 1.27 -6.26; C 3.05 -2.14 5.44; Mo 2.55 -1.31 -6.27; Si -3.32 -3.68 4.88; Si 4.88 0.96 4.88; Mo -2.90 -1.31 -6.27; Si 4.86 -2.13 4.87; Si 0.33 -0.60 7.35; Mo 0.74 3.84 -6.27; Mo -5.65 2.53 -4.05; Mo -3.82 1.26 -6.26; C -5.13 -0.59 5.48; Mo -2.00 3.83 -6.27; Mo 4.36 1.26 -6.25; Si 0.33 2.49 7.35; Si -2.38 0.95 7.34; C -5.12 2.50 5.47; Si 3.07 0.95 7.35; Si -2.39 -2.15 7.35; C -1.48 -0.60 7.92; C 1.26 0.95 7.95; Mo 3.46 3.84 -6.28; Si 0.33 -3.68 7.36; Si 3.06 -2.15 7.35; Mo 5.27 -1.29 -6.25; C 1.26 -2.15 7.97; C -1.49 2.50 7.98; Mo 0.75 0.01 -8.47; Mo -2.02 -0.01 -8.48; Mo -4.73 3.83 -6.27; C 5.78 -3.67 5.48; C 3.97 -0.61 7.93; Mo -0.16 2.58 -8.51; C -1.48 -3.70 7.98; Mo -1.10 -2.58 -8.52; Si -5.12 -0.61 7.37; Mo 1.63 -2.57 -8.48; C -4.19 0.95 7.96; Mo 3.44 -0.01 -8.48; Mo 2.57 2.57 -8.48; C 3.97 2.50 7.99; C -4.19 -2.15 7.98; Mo -2.89 2.57 -8.47; Si -5.12 2.49 7.37; Mo -3.83 -2.56 -8.47; C 3.97 -3.70 7.98; Mo -4.71 0.01 -8.47; Mo 4.35 -2.58 -8.52; Si -1.47 -0.61 9.82; Si 1.23 0.91 9.84; Si 5.79 -3.68 7.38; Si 1.25 -2.14 9.89; Si -1.46 2.45 9.90; C -0.56 0.90 10.36; Mo -5.61 2.58 -8.51; C -0.56 -2.14 10.38; Si 3.99 -0.61 9.82; Si -1.46 -3.69 9.89; C 2.20 -0.60 10.47; Mo -0.25 -1.27 -10.64; Si -4.23 0.91 9.84; Mo -1.02 1.31 -10.65; Mo 1.75 1.32 -10.72; Si 4.00 2.45 9.90; Si -4.21 -2.14 9.89; C -3.26 -0.60 10.47; C 2.15 2.47 10.60; Mo 2.46 -1.26 -10.75; Mo -3.00 -1.26 -10.75; Si 4.00 -3.69 9.89; Mo 0.73 3.87 -10.65; C -3.31 2.47 10.60; Mo -3.71 1.32 -10.72; C 2.19 -3.70 10.58; C 4.90 0.90 10.36; Mo -1.97 3.88 -10.70; Mo 4.44 1.31 -10.65; C -3.27 -3.70 10.58; C 4.90 -2.14 10.38; Mo 3.49 3.88 -10.70; Mo 5.21 -1.27 -10.64; Mo -4.73 3.87 -10.65"}, "run_times": ["relaxations with the learned potential PET-MAD, which propose the guest's sites, 3 runs (128 to 150 atoms): 167 to 338 s each on 16 vCPUs (AMD EPYC).", "r²SCAN relaxation, 15 runs (128 to 151 atoms): 177 to 555 s each on 8 vCPUs (AMD EPYC, Intel Xeon).", "r²SCAN single point, with a search for lower electronic states, in the DFT code, 2 runs (128 to 150 atoms): 340 to 692 s each on 16 vCPUs (AMD EPYC).", "r²SCAN single point, with a search for lower electronic states, in the DFT code (128 atoms): 35 s on one H100.", "PBEsol stresses of the perfect crystal, for its lattice, in the DFT code (1 atoms): 5 s on 16 vCPUs (AMD EPYC).", "PBEsol single point, with a search for lower electronic states, in the DFT code, 8 runs (128 to 151 atoms): 18 to 75 s each on one H200.", "RPBE stresses of the perfect crystal, for its lattice, in the DFT code (1 atoms): 4 s on 16 vCPUs (AMD EPYC).", "RPBE single point, with a search for lower electronic states, in the DFT code (128 atoms): 24 s on one H100.", "RPBE single point, with a search for lower electronic states, in the DFT code, 7 runs (128 to 151 atoms): 18 to 63 s each on one H200.", "r²SCAN single point, with a search for lower electronic states, in the DFT code, 15 runs (150 to 151 atoms): 30 to 117 s each on one H200.", "r²SCAN relaxation, 6 runs (150 to 151 atoms): 17 to 28 s each on one H200.", "r²SCAN relaxation, 4 runs (150 to 151 atoms): 600 to 768 s each on 16 vCPUs (AMD EPYC)."]}